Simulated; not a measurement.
{"formula": "Cd2SeS", "space_group": "P-4m2", "property": "point defect", "of": {"defect": "interstitial S"}, "method": {"name": "r²SCAN+rVV10 supercell at one k-point, searched from several starting structures in PBEsol, corrected for its size, and set against HSE06's band edges", "program": "VASP 6.6.1, with our DFT code for the band edges and the permittivity, and pydefect 0.10.1 for the correction"}, "notes": ["Charges from +2 to −2 were calculated, in a supercell of 48 atoms whose images lie 11.2 Å apart. There, at one mean-value k-point, away from Γ, VASP relaxed 18 defect structures with PBEsol, and then, with r²SCAN+rVV10, the best at each charge that the defect held. A relaxation stops, often at its first step in the second functional, once it is predicted to gain under 4 meV more in the first or 8 meV in the second, and that gain is counted. One that runs out of steps may have up to 50 meV left. The size correction (after Kumagai and Oba) uses a static permittivity of 9.4.", "Each charge's spin was chosen at a k-point that splits degenerate levels, and in PBEsol unless another came close there, so a higher one may be the true one. Only its likeliest places were calculated, so a lower one may have been missed. Only the nearest neighbours are listed, so longer bonds may be left out.", "The remaining notes are on the crystal's structure and ground state.", "The gap in r²SCAN+rVV10 is typically 20 to 30% too narrow, by our tests."], "values": {"host_band_gap_eV": 1.76, "stable_charges": [1, 0], "transition_levels": [{"charges": "+1/0", "above_valence_band_eV": 0.48, "below_conduction_band_eV": 1.28}], "formation_energy_with_fermi_level_at_valence_band_top_eV": {"+2": 0.99, "+1": 0.96, "0": 1.44, "-1": 4.11, "-2": 5.93}, "formation_energy_with_fermi_level_in_mid_gap_eV": 1.44, "growth_for_these_energies": {"favours_the_defect": "most", "chemical_potentials_from_elements_at_0_K_eV": {"S": -0.12}, "in_equilibrium_with": ["the phases into which the crystal would decompose, in its place", "elemental Se", "solid CdS from the Materials Project", "solid CdSe from the Materials Project"]}, "opposite_growth": {"chemical_potentials_from_elements_at_0_K_eV": {"S": -1.57}, "in_equilibrium_with": ["the phases into which the crystal would decompose, in its place", "elemental Cd", "solid CdS from the Materials Project"], "adds_to_formation_energy_eV": 1.45}, "unpaired_electrons": {"+1": 1, "0": 0}, "capture_of_a_carrier": {"charge_before": 1, "captures": "electron", "zero_phonon_line_eV": 1.28, "relaxation_energy_eV": 0.44, "mean_phonon_energy_meV": 29, "huang_rhys_factor": 15.3, "classical_barrier_to_nonradiative_capture_eV": 0.4, "emission_peak_if_radiative_eV": 0.84, "emission_width_at_300_K_eV": 0.37}}, "structure": {"cell": {"a": 4.226, "c": 5.973}, "sites": [["Cd", "2g", 0, 0.5, 0.2621], ["Se", "1a", 0, 0, 0], ["S", "1c", 0.5, 0.5, 0.5]], "relaxed_in": "r²SCAN+rVV10", "starting_structure": "a calculated one from the Open Quantum Materials Database"}, "ground_state": {"method": "r²SCAN+rVV10", "program": "our DFT code", "energy_above_hull_meV_per_atom": 7, "magnetic_order": "none"}, "notes_on_the_results": {"notes": ["Aligned by the mean electrostatic potential, HSE06's valence-band top lies 0.31 eV below r²SCAN+rVV10's, and its conduction-band bottom 0.25 eV above r²SCAN+rVV10's, whose gap is 1.20 eV with the supercell's settings. Unless it is said below, a deep level stays put while those edges move, so its depth changes by that edge's shift.", "At a charge of 0, it has 1 S at 2.09 Å and 2 Cd at 2.51 to 2.54 Å, and one S atom has moved 1.1 Å away from it. At a charge of +1, with one unpaired electron and 70% of the atoms' spin on two S, it has 1 S at 1.99 Å, and one S atom has moved 1.0 Å away from it.", "At a charge of +2 it or the atoms near it can rearrange, but the best such structure that was found misses being stable by 0.03 eV where it comes nearest: it has 2 Se at 2.26 Å and 1 Cd at 2.62 Å, and one Cd atom has moved 1.4 Å away from it.", "These energies put the crystal 7 meV per atom above its competing phases of other formulas, which is within the functional's error, so it is taken as level with them, which narrows the chemical potentials' range or fixes them. From its element at 0 K, whatever else that would form, it costs 0.12 eV less.", "At a charge of +1 the defect can capture an electron from the conduction-band bottom, which frees 1.28 eV. The atoms then move, by 5.7 amu^½ Å in mass-weighted distance, and give 0.44 eV to phonons, so the emission peaks at 0.84 eV. Of that relaxation, 0.12 eV is the correction for the cell's size, mostly for the ions' polarisation beyond it. The motion and its forces are only those within the cell. By the forces that set off that motion, the phonons' mean energy is 29 meV, and so the Huang–Rhys factor is 15. That makes the band 0.27 eV wide at half its height in the cold, and 0.37 eV at 300 K. The two states' parabolas cross 0.40 eV up, which is the classical barrier to capture without light. Any error in HSE06's gap passes into these energies. Stiff modes rule the phonons' mean energy, so the Huang–Rhys factor is a lower bound. In our tests in GaN, this method's emission peaks were 0.15 to 0.9 eV too low."], "on_the_method": {"known_error": "This sort of defect wasn't checked systematically, but donors' levels deeper than 0.1 eV were 0.4 eV from measured ones on average, and anion vacancies' 0.6 eV; formation energies were 0.5 eV off for Schottky and Frenkel pairs, nearly all in halides, and a like calculation of neutral oxygen vacancies was 0.8 eV off."}}, "run_times": {"this_property": ["Our DFT code, r²SCAN single point, 2 runs (4 atoms): 4 s (96 k-points) and 8 s (392 k-points) on 4 vCPUs (AMD EPYC).", "Our DFT code, r²SCAN single point with band energies, 2 runs (4 atoms, 96 k-points): 6 s (bands at 3 k-points) and 7 s (bands at 78 k-points) on 4 vCPUs (AMD EPYC).", "Our DFT code, HSE06 single point with band energies (4 atoms, 245 k-points, bands at 1 k-point): 75 s on 16 vCPUs (Intel Xeon).", "Our DFT code, r²SCAN single point with band energies (4 atoms, 245 k-points, bands at 4 k-points): 10 s on 4 vCPUs (Intel Xeon).", "Our DFT code, r²SCAN DFPT Γ-point phonons, permittivity and Born charges with their ground state (4 atoms, 216 k-points, 1,000-point k-mesh for the density and further k-points of its own for the field's response): 3.3 min on 4 vCPUs (Intel Xeon).", "pydefect, finite-size charge corrections, 19 runs: 2 to 3 s each on 4 vCPUs, summing to 41 s.", "Its runs, timed or not, include those on the perfect crystal, and any on an element, but not those behind its hull of competing phases."]}}